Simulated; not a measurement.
{"formula": "Sr5Ta4O15", "space_group": "P-3c1", "property": "surface energy and band edges", "of": {"face": "(0 0 0 1)", "termination": "Sr, with 3 O at 0.65 Å beneath it as cut"}, "method": {"name": "r²SCAN on a slab, with HSE06 for the band edges that are marked so", "program": "dft", "known_error": "In our tests on ten faces, ionisation energies were on average 0.4 eV off in HSE06 and 0.8 in r²SCAN, and up to 1.1 and 1.7 too low (MgO), and seven faces' affinities 0.3 and 0.4 eV off on average, and up to 0.9 and 1.2; the surface energy is untested."}, "notes": ["The cut breaks 21.6 Sr–O (2.57 Å) bonds per nm², for the two new faces together.", "The slab is bare and stoichiometric. A learned potential (PET-OMat) chose its cut and starting positions, from which r²SCAN relaxed it, with its middle held. A reconstruction may have been missed.", "The values leave out spin–orbit coupling.", "The remaining notes are on the crystal's structure and ground state.", "In a wide-gap oxide of Ti, V, Nb, Ta, Mo or W, the gap in r²SCAN is typically 0 to 15% below the measured edge of absorption, by our tests."], "caution": "The crystal's structure or ground state is in some doubt; see the notes after the results.", "values": {"surface_energy_J_per_m2": 0.83, "ionisation_energy_eV": 5.48, "electron_affinity_eV": 1.54, "ionisation_energy_hse06_eV": 6.25, "electron_affinity_hse06_eV": 1.32, "gap_at_face_eV": 3.94, "tensile_surface_stress_averaged_over_directions_N_per_m": -0.8, "outer_atoms_move_out_from_slab_middle_A": {"Sr": -0.37}}, "structure": {"cell": {"a": 5.661, "c": 23.057}, "sites": [["Sr", "2a", 0, 0, 0.25], ["Sr", "4d", "1/3", "2/3", 0.0281], ["Sr", "4d", "1/3", "2/3", 0.3601], ["Ta", "4c", 0, 0, 0.0921], ["Ta", "4d", "1/3", "2/3", 0.1978], ["O", "6f", 0.4594, 0, 0.25], ["O", "12g", 0.1012, 0.3317, 0.4439], ["O", "12g", 0.1209, 0.3304, 0.6546]], "relaxed_in": "r²SCAN", "starting_structure": "a calculated one from the Materials Project", "slab": {"atoms": 96, "thickness_A": 46.1, "surface_cell": {"a": 5.66, "b": 5.66, "gamma": 120.0}}}, "ground_state": {"method": "r²SCAN", "program": "dft", "energy_above_hull_meV_per_atom": 0, "magnetic_order": "none"}, "notes_on_the_results": {"notes": ["The remaining notes are on the crystal's structure and ground state.", "Learned potentials relaxed some other structures of this formula and put them higher, and DFT didn't calculate them, so one may still be lower."]}, "run_times": {"this_property": ["The learned potential PET-OMat, first guess at the structure, which DFT may not use (48 atoms): 13 s on 4 vCPUs (AMD EPYC).", "The learned potential PET-OMat, screening and relaxations of candidate slabs, 6 runs: from 10 s (at most 128 atoms) to 32 min (at most 200 atoms, 12 faces) on 16 vCPUs, summing to 45 min.", "r²SCAN relaxation in a fixed cell, 6 runs (cell with vacuum): from 15 s (48 atoms, 9 k-points, 9 steps) to 3.4 min (240 atoms, 3 k-points, 8 steps) on 16 vCPUs (AMD EPYC), summing to 8.8 min.", "r²SCAN single point, 7 runs (cell with vacuum): from 13 s (48 atoms, 16 k-points) to 2.6 min (240 atoms, 4 k-points) on 16 vCPUs (AMD EPYC), summing to 7.8 min.", "r²SCAN single point, 4 runs (48 atoms): from 21 s (9 k-points, cell with vacuum) to 43 s (24 k-points) on 4 vCPUs (AMD EPYC), summing to 2.2 min.", "r²SCAN single point with band energies, 3 runs (cell with vacuum): from 45 s (96 atoms, 16 k-points, bands at 14 k-points) to 6.7 min (240 atoms, 4 k-points, bands at 14 k-points) on 16 vCPUs (AMD EPYC), summing to 13 min.", "r²SCAN single point with band energies (48 atoms, 16 k-points, bands at 1 k-point): 14 s on 4 vCPUs (AMD EPYC).", "HSE06 single point with band energies (48 atoms, 16 k-points, bands at 1 k-point): 43 s on 32 vCPUs (AMD EPYC).", "HSE06 single point, 2 runs (cell with vacuum): 39 s (48 atoms, 9 k-points) and 5.4 min (144 atoms, 3 k-points) on 16 vCPUs (AMD EPYC).", "Together these used 22 vCPU-hours.", "These runs were for 3 cuts of its faces together."]}}